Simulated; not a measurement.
{"formula": "Li2V18O39", "space_group": "C2/m", "property": "Bader charges", "method": {"name": "r²SCAN+U (U = 1 eV on V), with Bader's analysis of the density", "program": "our DFT code", "known_error": "In our tests on over 100 crystals, our DFT code's and VASP's mean charges of an element differed by 0.01 e in the median, and by about 0.3 e at most, in perchlorates, where our DFT code's match a calculation with all the electrons."}, "notes": ["Sites are numbered by element in the order of the structure's list, and are given only where an element's atoms differ by 0.05 e or more.", "A Bader charge is not an oxidation state: in a salt it's usually smaller, and in an alloy it also counts how the atoms share the space.", "Our own script averages the atoms' charges, and gives any maximum of the density on a bond between two like atoms of a non-metal or metalloid to those atoms.", "Electrons between the atoms, as in an electride, count as an atom's unless the density has a maximum there.", "The remaining notes are on the crystal's structure and ground state.", "r²SCAN+U can choose the wrong magnetic order, or give one to a crystal that really has none.", "A U can give moments to a compound with one d electron that really has none, as it does the metal SrVO₃, and VO₂, whose ions really pair."], "caution": "The crystal's structure or ground state is in some doubt; see the notes after the results.", "structure": {"cell": {"a": 21.952, "b": 3.664, "c": 17.212, "beta": 105.28}, "sites": [["Li", "4i", 0.2417, 0, 0.341], ["V", "4i", 0.0503, 0, 0.0984], ["V", "4i", 0.0885, 0, 0.8249], ["V", "4i", 0.1409, 0, 0.6558], ["V", "4i", 0.1892, 0, 0.0212], ["V", "4i", 0.2427, 0, 0.8476], ["V", "4i", 0.2986, 0, 0.5513], ["V", "4i", 0.3811, 0, 0.7614], ["V", "4i", 0.4343, 0, 0.4727], ["V", "4i", 0.4782, 0, 0.3099], ["O", "2a", 0, 0, 0], ["O", "4i", 0.026, 0, 0.8604], ["O", "4i", 0.0503, 0, 0.7015], ["O", "4i", 0.081, 0, 0.5457], ["O", "4i", 0.1089, 0, 0.2147], ["O", "4i", 0.1253, 0, 0.0536], ["O", "4i", 0.1535, 0, 0.9086], ["O", "4i", 0.1738, 0, 0.7693], ["O", "4i", 0.2091, 0, 0.6332], ["O", "4i", 0.2306, 0, 0.4501], ["O", "4i", 0.2551, 0, 0.1245], ["O", "4i", 0.2815, 0, 0.9676], ["O", "4i", 0.3006, 0, 0.8028], ["O", "4i", 0.3313, 0, 0.6661], ["O", "4i", 0.3632, 0, 0.5221], ["O", "4i", 0.3848, 0, 0.354], ["O", "4i", 0.4152, 0, 0.2048], ["O", "4i", 0.4368, 0, 0.8763], ["O", "4i", 0.4544, 0, 0.7166], ["O", "4i", 0.4944, 0, 0.5724]], "relaxed_in": "r²SCAN+U (U = 1 eV on V)", "starting_structure": "a measured one from the Crystallography Open Database"}, "values": {"mean_charges_e": {"Li": 0.92, "V": 2.23, "O": -1.08}, "charges_of_unlike_sites_e": {"V1": 2.24, "V2": 2.32, "V3": 2.21, "V4": 2.2, "V5": 2.31, "V6": 2.17, "V7": 2.27, "V8": 2.19, "V9": 2.19, "O1": -0.95, "O2": -0.92, "O3": -1.21, "O4": -1.13, "O5": -1.11, "O6": -0.95, "O7": -1.05, "O8": -1.06, "O9": -1.05, "O10": -1.25, "O11": -1.12, "O12": -1.19, "O13": -0.96, "O14": -1.07, "O15": -0.95, "O16": -1.22, "O17": -1.11, "O18": -1.11, "O19": -0.96, "O20": -1.13}, "mean_basin_volumes_Å3": {"Li": 3.7, "V": 7.0, "O": 13.5}}, "ground_state": {"method": "r²SCAN+U", "program": "our DFT code", "energy_above_hull_meV_per_atom": 29, "magnetic_order": "ferromagnetic", "kind_of_order_is_decided_in_this_method": false}, "notes_on_the_results": {"notes": ["The remaining notes are on the crystal's structure and ground state.", "The magnetic order is undecided, since the lowest states are too close to rank with confidence.", "The crystal comes out as a metal with its U, which suits insulators: a U favours moments, and an order of charges or orbitals that would open a gap can be missed."]}, "run_times": {"this_property": ["Our DFT code, r²SCAN+U single point with Bader charges (59 atoms, 150 k-points, spin-polarised): 11 min on 16 vCPUs (AMD EPYC)."]}}